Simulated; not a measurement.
{"material": "amorphous Hf₀.₉Zr₀.₁O₂ on 4H-SiC", "family": "amorphous insulators on GaN and silicon carbide", "design": {"channel": "4H-SiC", "host": "Hf", "guest": "Zr", "share": 0.1, "nitrogen": 0}, "what": "one periodic stack of amorphous Hf₀.₉Zr₀.₁O₂ and 4H-SiC(0001), with two interfaces", "formula": "Hf28Zr3C120H24O74Si120", "method": "Quenched from the melt with the learned potential PET-MAD, and partly relaxed in r²SCAN with the channel's inner planes held. The barriers use this stack's line-up, HSE06 edges for the channel, and dielectric-dependent PBE0 edges for the vibrating glass. The channel is two mirrored halves, whose backs are capped with hydrogen and face each other across a gap.", "check_against_measurements": {"summary": "Barriers for holes were compared with 18 photoemission values from three groups, mostly of simple oxides on GaN. A change of insulator within one group's values was 0.63 eV off, against 1.03 eV for predicting no change, but among the metal oxides alone it was hardly better than predicting no change. Barriers for electrons failed the same check (1.6 eV off, no better than no change), and oxynitrides, the interface's own dipole and the other properties are unchecked.", "properties": {"barrier for holes": {"bar": "missed, with an error in a change of 0.63 eV, where 0.5 was allowed and predicting no change gives 1.03", "least_change_taken_as_resolved": "0.65 eV"}}, "failed": {"barrier for electrons": "an error in a change of 1.63 eV, against a bar of 0.50 and 1.60 for predicting no change"}}, "known_limit": "Against 12 measured cases on GaN and SiC, ten of this method's conduction edges were within about 0.8 eV, as often high as low. MgO's was about 3 eV too low, and that of an oxide of Al and Ti 1.5 eV too high. So a change in the barrier for electrons between insulators was no better than predicting none.", "caveats": ["By our own rule, a cell is partly crystallised if its cations' strongest Bragg peak is over half a perfect crystal's. Glassy ones have 0.15 to 0.4 of it, and some lie between.", "The hybrid's gaps of these glasses can miss those of real films by about 2 eV either way. Silica's is 9.9 eV against a measured 8.9 (Afanas'ev and Stesmans, 2000), and MgO's barriers on GaN are 2.3 eV for holes and 0.1 for electrons, against a measured 1.2 and 2.8 (Supardan and colleagues, 2019)."], "against_photoemission": "This very pair wasn't compared. In the check's HfO₂ on 4H-SiC, the insulator's conduction edge over the channel's valence edge is 0.23 eV above one group's measured value, and the barrier for holes is 0.57 eV above one group's measured value. This design may miss by another amount.", "quench_ps": 13.8, "partly_crystallised": false, "strongest_bragg_peak_of_the_cations": 0.335, "barriers_ev": {"electrons": 0.507, "holes": 2.482}, "r2scan_gap_at_one_k_point_ev": 1.923, "largest_force_left_ev_angstrom": 0.068, "structure_from_learned_potential": {"lattice_angstrom": [[9.228, 5.328, 0.0], [-9.228, 5.328, 0.0], [0.0, 0.0, 43.84]], "sites_fractional": [["Si", 0.0009, 0.5037, 0.6244], ["Si", 0.1663, 0.8397, 0.6238], ["Si", 0.0028, 0.006, 0.6244], ["Si", 0.1691, 0.3382, 0.6252], ["Si", 0.3316, 0.6782, 0.6289], ["Si", 0.3345, 0.1733, 0.626], ["Si", 0.5037, 0.5092, 0.6271], ["Si", 0.6672, 0.8395, 0.6258], ["Si", 0.5029, 0.0098, 0.6256], ["Si", 0.6699, 0.341, 0.6262], ["Si", 0.8362, 0.6737, 0.6255], ["Si", 0.8338, 0.1717, 0.6267], ["C", 0.1662, 0.671, 0.6109], ["C", 0.3351, 0.0071, 0.6108], ["C", 0.1699, 0.1727, 0.6104], ["C", 0.3359, 0.5092, 0.6131], ["C", 0.5001, 0.8395, 0.612], ["C", 0.5021, 0.3397, 0.612], ["C", 0.6688, 0.6727, 0.6113], ["C", 0.8342, 0.0059, 0.6115], ["C", 0.6705, 0.1748, 0.6113], ["C", 0.8346, 0.5057, 0.6111], ["C", 0.9994, 0.8378, 0.6101], ["C", 0.0008, 0.3362, 0.611], ["Si", 0.1669, 0.6671, 0.5679], ["Si", 0.3339, 0.0016, 0.5679], ["Si", 0.1675, 0.1677, 0.5677], ["Si", 0.334, 0.5023, 0.5689], ["Si", 0.4995, 0.8339, 0.5686], ["Si", 0.5002, 0.3343, 0.5684], ["Si", 0.6668, 0.6675, 0.5681], ["Si", 0.8331, 0.0012, 0.5681], ["Si", 0.6676, 0.1682, 0.5681], ["Si", 0.8333, 0.5009, 0.5679], ["Si", 0.9994, 0.8337, 0.5675], ["Si", 0.9998, 0.3333, 0.5679], ["C", 0.1667, 0.5, 0.5534], ["C", 0.3333, 0.8333, 0.5534], ["C", 0.1667, 1.0, 0.5534], ["C", 0.3333, 0.3333, 0.5534], ["C", 0.5, 0.6667, 0.5534], ["C", 0.5, 0.1667, 0.5534], ["C", 0.6667, 0.5, 0.5534], ["C", 0.8333, 0.8333, 0.5534], ["C", 0.6667, 1.0, 0.5534], ["C", 0.8333, 0.3333, 0.5534], ["C", 0.0, 0.6667, 0.5534], ["C", 0.0, 0.1667, 0.5534], ["Si", 0.1667, 0.5, 0.5102], ["Si", 0.3333, 0.8333, 0.5102], ["Si", 0.1667, 1.0, 0.5102], ["Si", 0.3333, 0.3333, 0.5102], ["Si", 0.5, 0.6667, 0.5102], ["Si", 0.5, 0.1667, 0.5102], ["Si", 0.6667, 0.5, 0.5102], ["Si", 0.8333, 0.8333, 0.5102], ["Si", 0.6667, 1.0, 0.5102], ["Si", 0.8333, 0.3333, 0.5102], ["Si", 0.0, 0.6667, 0.5102], ["Si", 0.0, 0.1667, 0.5102], ["C", 0.1667, 0.6667, 0.4958], ["C", 0.3333, 0.0, 0.4958], ["C", 0.1667, 0.1667, 0.4958], ["C", 0.3333, 0.5, 0.4958], ["C", 0.5, 0.8333, 0.4958], ["C", 0.5, 0.3333, 0.4958], ["C", 0.6667, 0.6667, 0.4958], ["C", 0.8333, 0.0, 0.4958], ["C", 0.6667, 0.1667, 0.4958], ["C", 0.8333, 0.5, 0.4958], ["C", 0.0, 0.8333, 0.4958], ["C", 0.0, 0.3333, 0.4958], ["Si", 0.1667, 0.6667, 0.4528], ["Si", 0.3333, 0.0, 0.4528], ["Si", 0.1667, 0.1667, 0.4528], ["Si", 0.3333, 0.5, 0.4528], ["Si", 0.5, 0.8333, 0.4528], ["Si", 0.5, 0.3333, 0.4528], ["Si", 0.6667, 0.6667, 0.4528], ["Si", 0.8333, 0.0, 0.4528], ["Si", 0.6667, 0.1667, 0.4528], ["Si", 0.8333, 0.5, 0.4528], ["Si", 0.0, 0.8333, 0.4528], ["Si", 0.0, 0.3333, 0.4528], ["C", 1.0, 0.5, 0.4386], ["C", 0.1667, 0.8333, 0.4386], ["C", 0.0, 0.0, 0.4386], ["C", 0.1667, 0.3333, 0.4386], ["C", 0.3333, 0.6667, 0.4386], ["C", 0.3333, 0.1667, 0.4386], ["C", 0.5, 0.5, 0.4386], ["C", 0.6667, 0.8333, 0.4386], ["C", 0.5, 1.0, 0.4386], ["C", 0.6667, 0.3333, 0.4386], ["C", 0.8333, 0.6667, 0.4386], ["C", 0.8333, 0.1667, 0.4386], ["Si", 1.0, 0.5, 0.3954], ["Si", 0.1667, 0.8333, 0.3954], ["Si", 0.0, 0.0, 0.3954], ["Si", 0.1667, 0.3333, 0.3954], ["Si", 0.3333, 0.6667, 0.3954], ["Si", 0.3333, 0.1667, 0.3954], ["Si", 0.5, 0.5, 0.3954], ["Si", 0.6667, 0.8333, 0.3954], ["Si", 0.5, 1.0, 0.3954], ["Si", 0.6667, 0.3333, 0.3954], ["Si", 0.8333, 0.6667, 0.3954], ["Si", 0.8333, 0.1667, 0.3954], ["C", 0.1667, 0.6667, 0.381], ["C", 0.3333, 0.0, 0.381], ["C", 0.1667, 0.1667, 0.381], ["C", 0.3333, 0.5, 0.381], ["C", 0.5, 0.8333, 0.381], ["C", 0.5, 0.3333, 0.381], ["C", 0.6667, 0.6667, 0.381], ["C", 0.8333, 0.0, 0.381], ["C", 0.6667, 0.1667, 0.381], ["C", 0.8333, 0.5, 0.381], ["C", 0.0, 0.8333, 0.381], ["C", 0.0, 0.3333, 0.381], ["H", 0.1667, 0.6667, 0.3566], ["H", 0.3333, 0.0, 0.3566], ["H", 0.1667, 0.1667, 0.3566], ["H", 0.3333, 0.5, 0.3566], ["H", 0.5, 0.8333, 0.3566], ["H", 0.5, 0.3333, 0.3566], ["H", 0.6667, 0.6667, 0.3566], ["H", 0.8333, 0.0, 0.3566], ["H", 0.6667, 0.1667, 0.3566], ["H", 0.8333, 0.5, 0.3566], ["H", 0.0, 0.8333, 0.3566], ["H", 0.0, 0.3333, 0.3566], ["Si", 0.999, 0.497, 0.0001], ["Si", 0.169, 0.8308, 0.0002], ["Si", 0.9993, 0.9942, 0.0], ["Si", 0.1645, 0.3313, 0.0023], ["Si", 0.3317, 0.6631, 0.0036], ["Si", 0.3327, 0.1653, 0.0008], ["Si", 0.4956, 0.4962, 1.0], ["Si", 0.6676, 0.8337, 0.9987], ["Si", 0.4998, 0.9957, 0.999], ["Si", 0.6621, 0.3302, 0.0002], ["Si", 0.8273, 0.6604, 0.9989], ["Si", 0.8319, 0.1663, 0.0002], ["C", 0.1638, 0.6641, 0.0152], ["C", 0.3346, 0.9983, 0.0141], ["C", 0.164, 0.1621, 0.0145], ["C", 0.3328, 0.4969, 0.0158], ["C", 0.5021, 0.8326, 0.0145], ["C", 0.4976, 0.332, 0.0148], ["C", 0.664, 0.665, 0.0133], ["C", 0.8341, 0.9988, 0.0136], ["C", 0.6636, 0.1638, 0.0138], ["C", 0.8311, 0.4974, 0.0136], ["C", 0.998, 0.8268, 0.0134], ["C", 0.9973, 0.3313, 0.0149], ["Si", 0.1655, 0.6663, 0.0579], ["Si", 0.334, 0.9998, 0.0573], ["Si", 0.1659, 0.1655, 0.0576], ["Si", 0.3338, 0.4994, 0.0582], ["Si", 0.5012, 0.8339, 0.0575], ["Si", 0.4995, 0.3332, 0.0576], ["Si", 0.6662, 0.6666, 0.057], ["Si", 0.8336, 0.9998, 0.0571], ["Si", 0.6657, 0.166, 0.0572], ["Si", 0.833, 0.4998, 0.0571], ["Si", 0.9994, 0.8318, 0.0571], ["Si", 0.9992, 0.333, 0.0577], ["C", 0.1667, 0.5, 0.0717], ["C", 0.3333, 0.8333, 0.0717], ["C", 0.1667, 1.0, 0.0717], ["C", 0.3333, 0.3333, 0.0717], ["C", 0.5, 0.6667, 0.0717], ["C", 0.5, 0.1667, 0.0717], ["C", 0.6667, 0.5, 0.0717], ["C", 0.8333, 0.8333, 0.0717], ["C", 0.6667, 1.0, 0.0717], ["C", 0.8333, 0.3333, 0.0717], ["C", 0.0, 0.6667, 0.0717], ["C", 0.0, 0.1667, 0.0717], ["Si", 0.1667, 0.5, 0.1149], ["Si", 0.3333, 0.8333, 0.1149], ["Si", 0.1667, 1.0, 0.1149], ["Si", 0.3333, 0.3333, 0.1149], ["Si", 0.5, 0.6667, 0.1149], ["Si", 0.5, 0.1667, 0.1149], ["Si", 0.6667, 0.5, 0.1149], ["Si", 0.8333, 0.8333, 0.1149], ["Si", 0.6667, 1.0, 0.1149], ["Si", 0.8333, 0.3333, 0.1149], ["Si", 0.0, 0.6667, 0.1149], ["Si", 0.0, 0.1667, 0.1149], ["C", 0.1667, 0.6667, 0.1293], ["C", 0.3333, 0.0, 0.1293], ["C", 0.1667, 0.1667, 0.1293], ["C", 0.3333, 0.5, 0.1293], ["C", 0.5, 0.8333, 0.1293], ["C", 0.5, 0.3333, 0.1293], ["C", 0.6667, 0.6667, 0.1293], ["C", 0.8333, 0.0, 0.1293], ["C", 0.6667, 0.1667, 0.1293], ["C", 0.8333, 0.5, 0.1293], ["C", 0.0, 0.8333, 0.1293], ["C", 0.0, 0.3333, 0.1293], ["Si", 0.1667, 0.6667, 0.1723], ["Si", 0.3333, 0.0, 0.1723], ["Si", 0.1667, 0.1667, 0.1723], ["Si", 0.3333, 0.5, 0.1723], ["Si", 0.5, 0.8333, 0.1723], ["Si", 0.5, 0.3333, 0.1723], ["Si", 0.6667, 0.6667, 0.1723], ["Si", 0.8333, 0.0, 0.1723], ["Si", 0.6667, 0.1667, 0.1723], ["Si", 0.8333, 0.5, 0.1723], ["Si", 0.0, 0.8333, 0.1723], ["Si", 0.0, 0.3333, 0.1723], ["C", 1.0, 0.5, 0.1865], ["C", 0.1667, 0.8333, 0.1865], ["C", 0.0, 0.0, 0.1865], ["C", 0.1667, 0.3333, 0.1865], ["C", 0.3333, 0.6667, 0.1865], ["C", 0.3333, 0.1667, 0.1865], ["C", 0.5, 0.5, 0.1865], ["C", 0.6667, 0.8333, 0.1865], ["C", 0.5, 1.0, 0.1865], ["C", 0.6667, 0.3333, 0.1865], ["C", 0.8333, 0.6667, 0.1865], ["C", 0.8333, 0.1667, 0.1865], ["Si", 1.0, 0.5, 0.2297], ["Si", 0.1667, 0.8333, 0.2297], ["Si", 0.0, 0.0, 0.2297], ["Si", 0.1667, 0.3333, 0.2297], ["Si", 0.3333, 0.6667, 0.2297], ["Si", 0.3333, 0.1667, 0.2297], ["Si", 0.5, 0.5, 0.2297], ["Si", 0.6667, 0.8333, 0.2297], ["Si", 0.5, 1.0, 0.2297], ["Si", 0.6667, 0.3333, 0.2297], ["Si", 0.8333, 0.6667, 0.2297], ["Si", 0.8333, 0.1667, 0.2297], ["C", 0.1667, 0.6667, 0.2441], ["C", 0.3333, 0.0, 0.2441], ["C", 0.1667, 0.1667, 0.2441], ["C", 0.3333, 0.5, 0.2441], ["C", 0.5, 0.8333, 0.2441], ["C", 0.5, 0.3333, 0.2441], ["C", 0.6667, 0.6667, 0.2441], ["C", 0.8333, 0.0, 0.2441], ["C", 0.6667, 0.1667, 0.2441], ["C", 0.8333, 0.5, 0.2441], ["C", 0.0, 0.8333, 0.2441], ["C", 0.0, 0.3333, 0.2441], ["H", 0.1667, 0.6667, 0.2685], ["H", 0.3333, 0.0, 0.2685], ["H", 0.1667, 0.1667, 0.2685], ["H", 0.3333, 0.5, 0.2685], ["H", 0.5, 0.8333, 0.2685], ["H", 0.5, 0.3333, 0.2685], ["H", 0.6667, 0.6667, 0.2685], ["H", 0.8333, 0.0, 0.2685], ["H", 0.6667, 0.1667, 0.2685], ["H", 0.8333, 0.5, 0.2685], ["H", 0.0, 0.8333, 0.2685], ["H", 0.0, 0.3333, 0.2685], ["O", 0.4881, 0.5337, 0.8537], ["O", 0.3252, 0.6631, 0.9671], ["O", 0.5191, 0.5162, 0.6645], ["Hf", 0.6481, 0.1336, 0.698], ["O", 0.4584, 0.0247, 0.7865], ["O", 0.839, 0.6726, 0.6637], ["O", 0.4209, 0.502, 0.7712], ["O", 0.1907, 0.8425, 0.9623], ["O", 0.2704, 0.8835, 0.8471], ["O", 0.8447, 0.8458, 0.7744], ["O", 0.2891, 0.7562, 0.7544], ["Hf", 0.6134, 0.6771, 0.7721], ["O", 0.0315, 0.1839, 0.7167], ["O", 0.2108, 0.9696, 0.7151], ["Hf", 0.317, 0.0385, 0.8123], ["O", 0.3714, 0.5988, 0.9153], ["Hf", 0.2328, 0.3674, 0.7514], ["Hf", 0.0918, 0.4885, 0.8277], ["O", 0.3351, 0.1879, 0.6643], ["O", 0.1513, 0.4688, 0.726], ["O", 0.8479, 0.3464, 0.7122], ["O", 0.0705, 0.6446, 0.8058], ["Hf", 0.4715, 0.991, 0.8712], ["O", 0.1262, 0.3759, 0.9033], ["Zr", 0.2611, 0.8216, 0.6959], ["Hf", 0.7212, 0.7431, 0.6952], ["O", 0.7155, 0.635, 0.8105], ["O", 0.4515, 0.3576, 0.9053], ["O", 0.829, 0.9916, 0.9096], ["Hf", 0.1874, 0.0119, 0.9343], ["O", 0.0001, 0.4918, 0.9628], ["O", 0.1231, 0.4425, 0.7841], ["Hf", 0.4998, 0.9098, 0.7565], ["O", 0.2944, 0.9428, 0.9049], ["O", 0.3243, 0.1613, 0.9635], ["Hf", 0.6915, 0.0554, 0.9289], ["O", 0.0131, 0.8535, 0.9078], ["O", 0.1008, 0.9494, 0.8074], ["Hf", 0.1046, 0.7789, 0.8766], ["O", 0.319, 0.2318, 0.8122], ["Hf", 0.8293, 0.826, 0.9314], ["O", 0.1496, 0.1629, 0.9174], ["Zr", 0.9927, 0.4499, 0.9192], ["O", 0.6989, 0.6596, 0.902], ["O", 0.9172, 0.6212, 0.7613], ["O", 0.4428, 0.1469, 0.8505], ["Hf", 0.9349, 0.7379, 0.7968], ["O", 0.6869, 0.5393, 0.7126], ["O", 0.3183, 0.298, 0.718], ["O", 0.318, 0.7006, 0.6654], ["O", 0.5422, 0.8582, 0.8515], ["O", 0.8322, 0.18, 0.6651], ["Hf", 0.7496, 0.3067, 0.8716], ["O", 0.1823, 0.1672, 0.8611], ["O", 0.9308, 0.7225, 0.8498], ["Hf", 0.3964, 0.3047, 0.8556], ["O", 0.0621, 0.6536, 0.7124], ["O", 0.8949, 0.8999, 0.7148], ["O", 0.8002, 0.4527, 0.9098], ["O", 0.0166, 0.0111, 0.6609], ["Hf", 0.3291, 0.7861, 0.9347], ["Hf", 0.7161, 0.6118, 0.8559], ["Hf", 0.0923, 0.5914, 0.7567], ["O", 0.1705, 0.3411, 0.9657], ["O", 0.9904, 0.4904, 0.6622], ["O", 0.6424, 0.4066, 0.8561], ["O", 0.8588, 0.2352, 0.9013], ["O", 0.5959, 0.148, 0.9021], ["O", 0.4686, 0.9411, 0.7141], ["Hf", 0.8907, 0.0304, 0.7481], ["O", 0.8898, 0.0004, 0.8475], ["Hf", 0.1523, 0.092, 0.6953], ["Hf", 0.4348, 0.6679, 0.8736], ["O", 0.6021, 0.7467, 0.7315], ["O", 0.5013, 0.9776, 0.9609], ["Hf", 0.0193, 0.3397, 0.6911], ["O", 0.489, 0.4848, 0.9618], ["O", 0.802, 0.6512, 0.9605], ["O", 0.672, 0.8385, 0.663], ["O", 0.717, 0.0527, 0.7377], ["Hf", 0.7234, 0.9877, 0.8239], ["Hf", 0.0694, 0.1332, 0.8154], ["O", 0.2581, 0.6118, 0.8528], ["O", 0.504, 0.8708, 0.9064], ["Hf", 0.862, 0.5281, 0.6944], ["Zr", 0.2944, 0.387, 0.9297], ["O", 0.651, 0.336, 0.9632], ["O", 0.6753, 0.3518, 0.6645], ["O", 0.1596, 0.3315, 0.6624], ["O", 0.0003, 0.9677, 0.9622], ["O", 0.14, 0.6615, 0.9083], ["O", 0.5118, 0.0317, 0.6622], ["O", 0.1077, 0.1679, 0.7701], ["O", 0.8195, 0.166, 0.9631], ["Hf", 0.5012, 0.3534, 0.694], ["Hf", 0.0107, 0.167, 0.8847], ["O", 0.8726, 0.102, 0.7937], ["O", 0.0451, 0.2839, 0.8416], ["O", 0.6825, 0.1301, 0.845], ["O", 0.5864, 0.8329, 0.7911], ["O", 0.9499, 0.4675, 0.8618], ["Hf", 0.6379, 0.4625, 0.9322], ["O", 0.1664, 0.8513, 0.6604], ["O", 0.5525, 0.2273, 0.7167], ["O", 0.6859, 0.8488, 0.9608]]}, "structure_after_r2scan": {"lattice_angstrom": [[9.228, 5.328, 0.0], [-9.228, 5.328, 0.0], [0.0, 0.0, 43.84]], "sites_fractional": [["Si", 0.0001, 0.5012, 0.6245], ["Si", 0.1668, 0.8377, 0.6238], ["Si", 0.0027, 0.0039, 0.624], ["Si", 0.1686, 0.3361, 0.6245], ["Si", 0.3318, 0.676, 0.6281], ["Si", 0.3347, 0.1712, 0.6248], ["Si", 0.5037, 0.5076, 0.6266], ["Si", 0.6667, 0.8374, 0.6251], ["Si", 0.503, 0.0077, 0.6253], ["Si", 0.6696, 0.3392, 0.6257], ["Si", 0.836, 0.6712, 0.6255], ["Si", 0.833, 0.1687, 0.626], ["C", 0.1656, 0.6689, 0.6109], ["C", 0.3353, 0.005, 0.6107], ["C", 0.1695, 0.1709, 0.61], ["C", 0.3358, 0.5073, 0.6129], ["C", 0.5001, 0.838, 0.6117], ["C", 0.5022, 0.3386, 0.6118], ["C", 0.669, 0.6709, 0.6112], ["C", 0.8342, 0.0037, 0.6112], ["C", 0.6699, 0.173, 0.6111], ["C", 0.8347, 0.5041, 0.6111], ["C", 0.9996, 0.8358, 0.6102], ["C", 0.0004, 0.3346, 0.6109], ["Si", 0.1666, 0.6667, 0.5679], ["Si", 0.3338, 0.001, 0.5677], ["Si", 0.1674, 0.1673, 0.5675], ["Si", 0.3341, 0.502, 0.5687], ["Si", 0.4995, 0.8337, 0.5683], ["Si", 0.5003, 0.3342, 0.5682], ["Si", 0.667, 0.6672, 0.568], ["Si", 0.8332, 0.0008, 0.568], ["Si", 0.6675, 0.1678, 0.568], ["Si", 0.8334, 0.5007, 0.5678], ["Si", 0.9994, 0.8331, 0.5675], ["Si", 0.9996, 0.333, 0.5678], ["C", 0.1667, 0.5, 0.5534], ["C", 0.3333, 0.8333, 0.5534], ["C", 0.1667, 1.0, 0.5534], ["C", 0.3333, 0.3333, 0.5534], ["C", 0.5, 0.6667, 0.5534], ["C", 0.5, 0.1667, 0.5534], ["C", 0.6667, 0.5, 0.5534], ["C", 0.8333, 0.8333, 0.5534], ["C", 0.6667, 1.0, 0.5534], ["C", 0.8333, 0.3333, 0.5534], ["C", 0.0, 0.6667, 0.5534], ["C", 0.0, 0.1667, 0.5534], ["Si", 0.1667, 0.5, 0.5102], ["Si", 0.3333, 0.8333, 0.5102], ["Si", 0.1667, 1.0, 0.5102], ["Si", 0.3333, 0.3333, 0.5102], ["Si", 0.5, 0.6667, 0.5102], ["Si", 0.5, 0.1667, 0.5102], ["Si", 0.6667, 0.5, 0.5102], ["Si", 0.8333, 0.8333, 0.5102], ["Si", 0.6667, 1.0, 0.5102], ["Si", 0.8333, 0.3333, 0.5102], ["Si", 0.0, 0.6667, 0.5102], ["Si", 0.0, 0.1667, 0.5102], ["C", 0.1667, 0.6667, 0.4958], ["C", 0.3333, 0.0, 0.4958], ["C", 0.1667, 0.1667, 0.4958], ["C", 0.3333, 0.5, 0.4958], ["C", 0.5, 0.8333, 0.4958], ["C", 0.5, 0.3333, 0.4958], ["C", 0.6667, 0.6667, 0.4958], ["C", 0.8333, 0.0, 0.4958], ["C", 0.6667, 0.1667, 0.4958], ["C", 0.8333, 0.5, 0.4958], ["C", 0.0, 0.8333, 0.4958], ["C", 0.0, 0.3333, 0.4958], ["Si", 0.1667, 0.6667, 0.4528], ["Si", 0.3333, 0.0, 0.4528], ["Si", 0.1667, 0.1667, 0.4528], ["Si", 0.3333, 0.5, 0.4528], ["Si", 0.5, 0.8333, 0.4528], ["Si", 0.5, 0.3333, 0.4528], ["Si", 0.6667, 0.6667, 0.4528], ["Si", 0.8333, 0.0, 0.4528], ["Si", 0.6667, 0.1667, 0.4528], ["Si", 0.8333, 0.5, 0.4528], ["Si", 0.0, 0.8333, 0.4528], ["Si", 0.0, 0.3333, 0.4528], ["C", 1.0, 0.5, 0.4386], ["C", 0.1667, 0.8333, 0.4386], ["C", 0.0, 0.0, 0.4386], ["C", 0.1667, 0.3333, 0.4386], ["C", 0.3333, 0.6667, 0.4386], ["C", 0.3333, 0.1667, 0.4386], ["C", 0.5, 0.5, 0.4386], ["C", 0.6667, 0.8333, 0.4386], ["C", 0.5, 1.0, 0.4386], ["C", 0.6667, 0.3333, 0.4386], ["C", 0.8333, 0.6667, 0.4386], ["C", 0.8333, 0.1667, 0.4386], ["Si", 1.0, 0.5, 0.3954], ["Si", 0.1667, 0.8333, 0.3954], ["Si", 0.0, 0.0, 0.3954], ["Si", 0.1667, 0.3333, 0.3954], ["Si", 0.3333, 0.6667, 0.3954], ["Si", 0.3333, 0.1667, 0.3954], ["Si", 0.5, 0.5, 0.3954], ["Si", 0.6667, 0.8333, 0.3954], ["Si", 0.5, 1.0, 0.3954], ["Si", 0.6667, 0.3333, 0.3954], ["Si", 0.8333, 0.6667, 0.3954], ["Si", 0.8333, 0.1667, 0.3954], ["C", 0.1667, 0.6667, 0.381], ["C", 0.3333, 0.0, 0.381], ["C", 0.1667, 0.1667, 0.381], ["C", 0.3333, 0.5, 0.381], ["C", 0.5, 0.8333, 0.381], ["C", 0.5, 0.3333, 0.381], ["C", 0.6667, 0.6667, 0.381], ["C", 0.8333, 0.0, 0.381], ["C", 0.6667, 0.1667, 0.381], ["C", 0.8333, 0.5, 0.381], ["C", 0.0, 0.8333, 0.381], ["C", 0.0, 0.3333, 0.381], ["H", 0.1667, 0.6667, 0.3566], ["H", 0.3333, 0.0, 0.3566], ["H", 0.1667, 0.1667, 0.3566], ["H", 0.3333, 0.5, 0.3566], ["H", 0.5, 0.8333, 0.3566], ["H", 0.5, 0.3333, 0.3566], ["H", 0.6667, 0.6667, 0.3566], ["H", 0.8333, 0.0, 0.3566], ["H", 0.6667, 0.1667, 0.3566], ["H", 0.8333, 0.5, 0.3566], ["H", 0.0, 0.8333, 0.3566], ["H", 0.0, 0.3333, 0.3566], ["Si", 0.9985, 0.4951, 0.9998], ["Si", 0.1679, 0.8285, 0.0006], ["Si", 0.9985, 0.9917, 0.9995], ["Si", 0.1633, 0.3296, 0.0012], ["Si", 0.3314, 0.6602, 0.0024], ["Si", 0.3317, 0.164, 0.0003], ["Si", 0.496, 0.4928, 0.9993], ["Si", 0.6672, 0.8318, 0.9982], ["Si", 0.4991, 0.9933, 0.9988], ["Si", 0.6623, 0.327, 1.0], ["Si", 0.8267, 0.6573, 0.9988], ["Si", 0.8319, 0.1645, 0.9997], ["C", 0.1644, 0.6622, 0.0148], ["C", 0.334, 0.9971, 0.0137], ["C", 0.1631, 0.1608, 0.0141], ["C", 0.3325, 0.4946, 0.015], ["C", 0.5009, 0.8298, 0.014], ["C", 0.4977, 0.3293, 0.0146], ["C", 0.6635, 0.6631, 0.0128], ["C", 0.8338, 0.9971, 0.0132], ["C", 0.6636, 0.1612, 0.0137], ["C", 0.8308, 0.495, 0.0135], ["C", 0.9972, 0.8247, 0.0134], ["C", 0.997, 0.3295, 0.0146], ["Si", 0.1657, 0.6658, 0.0577], ["Si", 0.3341, 0.9998, 0.0572], ["Si", 0.1656, 0.1654, 0.0573], ["Si", 0.3337, 0.499, 0.0577], ["Si", 0.501, 0.8332, 0.0573], ["Si", 0.4994, 0.3326, 0.0574], ["Si", 0.6658, 0.6661, 0.0568], ["Si", 0.8336, 0.9996, 0.0569], ["Si", 0.6657, 0.1655, 0.0571], ["Si", 0.833, 0.4994, 0.0571], ["Si", 0.9992, 0.8313, 0.0571], ["Si", 0.9991, 0.3326, 0.0575], ["C", 0.1667, 0.5, 0.0717], ["C", 0.3333, 0.8333, 0.0717], ["C", 0.1667, 1.0, 0.0717], ["C", 0.3333, 0.3333, 0.0717], ["C", 0.5, 0.6667, 0.0717], ["C", 0.5, 0.1667, 0.0717], ["C", 0.6667, 0.5, 0.0717], ["C", 0.8333, 0.8333, 0.0717], ["C", 0.6667, 1.0, 0.0717], ["C", 0.8333, 0.3333, 0.0717], ["C", 0.0, 0.6667, 0.0717], ["C", 0.0, 0.1667, 0.0717], ["Si", 0.1667, 0.5, 0.1149], ["Si", 0.3333, 0.8333, 0.1149], ["Si", 0.1667, 1.0, 0.1149], ["Si", 0.3333, 0.3333, 0.1149], ["Si", 0.5, 0.6667, 0.1149], ["Si", 0.5, 0.1667, 0.1149], ["Si", 0.6667, 0.5, 0.1149], ["Si", 0.8333, 0.8333, 0.1149], ["Si", 0.6667, 1.0, 0.1149], ["Si", 0.8333, 0.3333, 0.1149], ["Si", 0.0, 0.6667, 0.1149], ["Si", 0.0, 0.1667, 0.1149], ["C", 0.1667, 0.6667, 0.1293], ["C", 0.3333, 0.0, 0.1293], ["C", 0.1667, 0.1667, 0.1293], ["C", 0.3333, 0.5, 0.1293], ["C", 0.5, 0.8333, 0.1293], ["C", 0.5, 0.3333, 0.1293], ["C", 0.6667, 0.6667, 0.1293], ["C", 0.8333, 0.0, 0.1293], ["C", 0.6667, 0.1667, 0.1293], ["C", 0.8333, 0.5, 0.1293], ["C", 0.0, 0.8333, 0.1293], ["C", 0.0, 0.3333, 0.1293], ["Si", 0.1667, 0.6667, 0.1723], ["Si", 0.3333, 0.0, 0.1723], ["Si", 0.1667, 0.1667, 0.1723], ["Si", 0.3333, 0.5, 0.1723], ["Si", 0.5, 0.8333, 0.1723], ["Si", 0.5, 0.3333, 0.1723], ["Si", 0.6667, 0.6667, 0.1723], ["Si", 0.8333, 0.0, 0.1723], ["Si", 0.6667, 0.1667, 0.1723], ["Si", 0.8333, 0.5, 0.1723], ["Si", 0.0, 0.8333, 0.1723], ["Si", 0.0, 0.3333, 0.1723], ["C", 1.0, 0.5, 0.1865], ["C", 0.1667, 0.8333, 0.1865], ["C", 0.0, 0.0, 0.1865], ["C", 0.1667, 0.3333, 0.1865], ["C", 0.3333, 0.6667, 0.1865], ["C", 0.3333, 0.1667, 0.1865], ["C", 0.5, 0.5, 0.1865], ["C", 0.6667, 0.8333, 0.1865], ["C", 0.5, 1.0, 0.1865], ["C", 0.6667, 0.3333, 0.1865], ["C", 0.8333, 0.6667, 0.1865], ["C", 0.8333, 0.1667, 0.1865], ["Si", 1.0, 0.5, 0.2297], ["Si", 0.1667, 0.8333, 0.2297], ["Si", 0.0, 0.0, 0.2297], ["Si", 0.1667, 0.3333, 0.2297], ["Si", 0.3333, 0.6667, 0.2297], ["Si", 0.3333, 0.1667, 0.2297], ["Si", 0.5, 0.5, 0.2297], ["Si", 0.6667, 0.8333, 0.2297], ["Si", 0.5, 1.0, 0.2297], ["Si", 0.6667, 0.3333, 0.2297], ["Si", 0.8333, 0.6667, 0.2297], ["Si", 0.8333, 0.1667, 0.2297], ["C", 0.1667, 0.6667, 0.2441], ["C", 0.3333, 0.0, 0.2441], ["C", 0.1667, 0.1667, 0.2441], ["C", 0.3333, 0.5, 0.2441], ["C", 0.5, 0.8333, 0.2441], ["C", 0.5, 0.3333, 0.2441], ["C", 0.6667, 0.6667, 0.2441], ["C", 0.8333, 0.0, 0.2441], ["C", 0.6667, 0.1667, 0.2441], ["C", 0.8333, 0.5, 0.2441], ["C", 0.0, 0.8333, 0.2441], ["C", 0.0, 0.3333, 0.2441], ["H", 0.1667, 0.6667, 0.2685], ["H", 0.3333, 0.0, 0.2685], ["H", 0.1667, 0.1667, 0.2685], ["H", 0.3333, 0.5, 0.2685], ["H", 0.5, 0.8333, 0.2685], ["H", 0.5, 0.3333, 0.2685], ["H", 0.6667, 0.6667, 0.2685], ["H", 0.8333, 0.0, 0.2685], ["H", 0.6667, 0.1667, 0.2685], ["H", 0.8333, 0.5, 0.2685], ["H", 0.0, 0.8333, 0.2685], ["H", 0.0, 0.3333, 0.2685], ["O", 0.4919, 0.5149, 0.8525], ["O", 0.3262, 0.6592, 0.9656], ["O", 0.5215, 0.5156, 0.6643], ["Hf", 0.6482, 0.1241, 0.6979], ["O", 0.4603, 0.9869, 0.787], ["O", 0.8345, 0.6645, 0.6639], ["O", 0.4259, 0.4818, 0.7693], ["O", 0.1875, 0.8384, 0.9624], ["O", 0.2735, 0.8624, 0.8474], ["O", 0.8513, 0.8214, 0.7718], ["O", 0.2932, 0.7339, 0.7509], ["Hf", 0.6211, 0.6538, 0.7706], ["O", 0.029, 0.1677, 0.7154], ["O", 0.2101, 0.9603, 0.7147], ["Hf", 0.3235, 0.0147, 0.8112], ["O", 0.3815, 0.5685, 0.9142], ["Hf", 0.2332, 0.349, 0.751], ["Hf", 0.0952, 0.47, 0.8263], ["O", 0.3373, 0.184, 0.6631], ["O", 0.1517, 0.4501, 0.7251], ["O", 0.8464, 0.3385, 0.7117], ["O", 0.0788, 0.6277, 0.8031], ["Hf", 0.4779, 0.9714, 0.8701], ["O", 0.1279, 0.363, 0.902], ["Zr", 0.2631, 0.8132, 0.6957], ["Hf", 0.703, 0.7251, 0.6935], ["O", 0.7216, 0.6124, 0.8096], ["O", 0.4568, 0.3385, 0.9053], ["O", 0.8253, 0.9767, 0.9082], ["Hf", 0.1854, 0.0042, 0.9344], ["O", 0.0009, 0.4924, 0.9626], ["O", 0.1256, 0.422, 0.7829], ["Hf", 0.506, 0.8774, 0.7541], ["O", 0.2921, 0.936, 0.9049], ["O", 0.3206, 0.1611, 0.9628], ["Hf", 0.6925, 0.0403, 0.9297], ["O", 0.0115, 0.8453, 0.9079], ["O", 0.1062, 0.9268, 0.8064], ["Hf", 0.1074, 0.7728, 0.8773], ["O", 0.3228, 0.2094, 0.8112], ["Hf", 0.8281, 0.8152, 0.931], ["O", 0.1473, 0.1494, 0.9159], ["Zr", 0.995, 0.4325, 0.9201], ["O", 0.7036, 0.6461, 0.9015], ["O", 0.9156, 0.5969, 0.7593], ["O", 0.4466, 0.1262, 0.8493], ["Hf", 0.9383, 0.7152, 0.7953], ["O", 0.6805, 0.5309, 0.7135], ["O", 0.3168, 0.2869, 0.7162], ["O", 0.3193, 0.6966, 0.6647], ["O", 0.5495, 0.8377, 0.8519], ["O", 0.8299, 0.1726, 0.6644], ["Hf", 0.7491, 0.2871, 0.8711], ["O", 0.1857, 0.1481, 0.8603], ["O", 0.9355, 0.7012, 0.8496], ["Hf", 0.3998, 0.2841, 0.8541], ["O", 0.0668, 0.6424, 0.7115], ["O", 0.8784, 0.8771, 0.713], ["O", 0.8039, 0.4377, 0.909], ["O", 0.0169, 0.0087, 0.6605], ["Hf", 0.3244, 0.7869, 0.9353], ["Hf", 0.7189, 0.5931, 0.8551], ["Hf", 0.096, 0.5719, 0.7553], ["O", 0.1654, 0.3374, 0.9644], ["O", 0.9861, 0.483, 0.6622], ["O", 0.6449, 0.3881, 0.8547], ["O", 0.8614, 0.2214, 0.9012], ["O", 0.5971, 0.126, 0.9015], ["O", 0.4714, 0.9335, 0.7142], ["Hf", 0.8929, 0.0122, 0.7464], ["O", 0.8923, 0.9805, 0.8466], ["Hf", 0.1582, 0.0852, 0.6937], ["Hf", 0.436, 0.6453, 0.8735], ["O", 0.5889, 0.7355, 0.7322], ["O", 0.4992, 0.9739, 0.9606], ["Hf", 0.0162, 0.3276, 0.6903], ["O", 0.4915, 0.4757, 0.9614], ["O", 0.8026, 0.6457, 0.9605], ["O", 0.6684, 0.8342, 0.6623], ["O", 0.7219, 0.0393, 0.7365], ["Hf", 0.7253, 0.9666, 0.8232], ["Hf", 0.0725, 0.1085, 0.8142], ["O", 0.2626, 0.5886, 0.8514], ["O", 0.4928, 0.8478, 0.9064], ["Hf", 0.863, 0.5235, 0.6956], ["Zr", 0.2965, 0.3674, 0.9298], ["O", 0.6527, 0.3277, 0.963], ["O", 0.6741, 0.3498, 0.664], ["O", 0.1584, 0.3271, 0.6617], ["O", 0.9986, 0.963, 0.9618], ["O", 0.1409, 0.6483, 0.9072], ["O", 0.5123, 0.0278, 0.662], ["O", 0.1111, 0.1473, 0.7688], ["O", 0.8219, 0.1646, 0.9623], ["Hf", 0.5027, 0.3459, 0.6932], ["Hf", 0.0127, 0.1551, 0.8831], ["O", 0.8743, 0.0749, 0.7925], ["O", 0.0529, 0.2646, 0.8394], ["O", 0.6842, 0.11, 0.8443], ["O", 0.5953, 0.8067, 0.7912], ["O", 0.9436, 0.4376, 0.8579], ["Hf", 0.6408, 0.4524, 0.9316], ["O", 0.1675, 0.8472, 0.6605], ["O", 0.5514, 0.2187, 0.7157], ["O", 0.6857, 0.8483, 0.96]]}, "definitions": "The barrier for holes is the channel's valence edge less the insulator's, and that for electrons is the insulator's conduction edge less the channel's. By our own rule, the glass's valence edge passes over one filled level for every 20 anions, which in oxides usually puts it 0.2 to 0.7 eV under the highest, and with nitrogen can put it further. Its conduction edge passes over up to as many empty levels that are spread over fewer than ten atoms.", "run_times": ["r²SCAN and HSE06 on the channel's crystal (8 atoms): 8 s on 16 vCPUs (Intel Xeon).", "melt, quench and vibrations of the glass with PET-MAD, 6 runs (99 atoms): 1,699 to 2,197 s each on 4 vCPUs (AMD EPYC).", "r²SCAN relaxation of the glass in the DFT code, 6 runs (99 atoms): 256 to 1,039 s each on 16 vCPUs (AMD EPYC, Intel Xeon).", "levels of the glass in the DFT code, once with HSE06 and twice with dielectric-dependent PBE0, 6 runs (99 atoms): 452 to 1,726 s each on 16 vCPUs (AMD EPYC, Intel Xeon).", "melt and quench of the insulator on the channel with PET-MAD, 10 runs (273 atoms): 716 to 1,701 s each on 16 vCPUs (AMD EPYC, Intel Xeon).", "r²SCAN relaxation of the stack in the DFT code, 10 runs (369 atoms): 267 to 666 s each on 16 vCPUs (AMD EPYC, Intel Xeon)."]}